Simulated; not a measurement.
{"formula": "Y6Co2Pt", "space_group": "Immm", "property": "electric field gradients and quadrupole couplings", "method": {"name": "r²SCAN", "program": "dft", "known_error": "These runs use the DFT code's usual PAW data, as the ground state did."}, "notes": ["The gradients are for atoms at rest. Vzz is the tensor's principal value of largest size. A coupling is the size of eQVzz/h, for the isotope's tabulated quadrupole moment Q (Stone, IAEA, INDC(NDS)-0833, 2021). A site's number counts its element's sites in the structure's order.", "Spin–orbit coupling is left out, which can move the gradients at and beside Pt. In our tests it moved some heavy elements' by next to nothing, and Bi's in Bi₂Se₃ by over half.", "The gradients are those of the magnetic state, whose order, uneven filling of the orbitals or slight distortion can give a site a gradient or an asymmetry that the structure's symmetry forbids. Where it makes a site's atoms differ, the largest is given. An NQR line leaves out the hyperfine field of that order, which would split it.", "The remaining notes are on the crystal's structure and ground state.", "r²SCAN puts the magnetic metals Cr, Fe and Co too low in energy beside many of their compounds, so one that has been made can seem unstable, most of all where that element is among its competing phases.", "r²SCAN can give a metal moments that are too large, or that the real one lacks, and can choose the wrong order."], "caution": "Some of these results are doubtful; see the notes after them.", "values": {"sites": {"Y1": {"Vzz_1e21_V_per_m2": 3.4, "asymmetry": 0.18}, "Y2": {"Vzz_1e21_V_per_m2": 6.37, "asymmetry": 0.45}, "Y3": {"Vzz_1e21_V_per_m2": -6.17, "asymmetry": 0.46}, "Co1": {"Vzz_1e21_V_per_m2": 0.76, "asymmetry": 0.59, "isotope": "59Co", "quadrupole_coupling_size_MHz": 7.77, "highest_NQR_line_MHz": 1.6}, "Co2": {"Vzz_1e21_V_per_m2": -7.71, "asymmetry": 0.88, "isotope": "59Co", "quadrupole_coupling_size_MHz": 78.3, "highest_NQR_line_MHz": 15.4}, "Pt1": {"Vzz_1e21_V_per_m2": -4.22, "asymmetry": 0.83, "Vzz_axis": "along b"}, "Pt2": {"Vzz_1e21_V_per_m2": -27.4, "asymmetry": 0.83, "Vzz_axis": "along b"}}}, "structure": {"cell": {"a": 9.553, "b": 9.39, "c": 9.642}, "sites": [["Y", "8l", 0, 0.1827, 0.1694], ["Y", "8m", 0.3153, 0, 0.2533], ["Y", "8n", 0.3247, 0.2682, 0], ["Co", "4e", 0.1683, 0, 0], ["Co", "4i", 0, 0, 0.3899], ["Pt", "2b", 0, 0.5, 0.5], ["Pt", "2d", 0.5, 0, 0.5]], "relaxed_in": "r²SCAN", "starting_structure": "a calculated one from the Alexandria database"}, "ground_state": {"method": "r²SCAN", "program": "dft", "energy_above_hull_meV_per_atom": 55, "magnetic_order": "ferrimagnetic", "kind_of_order_is_decided_in_this_method": false}, "notes_on_the_results": {"notes": ["By Löwdin's projections in the DFT code, Pt1's d orbitals hold 8.96 electrons, and dxy + dx²−y² − (dxz + dyz)/2 − dz² is +0.01, with z along the axis of Vzz; Pt2's d orbitals hold 9.01 electrons, and dxy + dx²−y² − (dxz + dyz)/2 − dz² is −0.02, with z along the axis of Vzz. These counts move charge from anions to cations, so they compare only between sites with like neighbours, and to about 0.03 electron. A positive imbalance makes Vzz more positive, but uneven p orbitals, which aren't counted, often outweigh it.", "The gradient at Pt1 and Pt2 is what is left of large parts that cancel.", "At Y1, Y2, Y3, Co1 and Co2, a coarser mesh of k-points may change the gradient by up to a quarter, or by 0.04 × 10²¹ V/m² where it is small.", "We haven't compared a gradient at Pt1 and Pt2 with measurement, so the known error doesn't cover it.", "Where the asymmetry is near 1, Vzz's sign and axis say little."]}, "run_times": {"this_property": ["r²SCAN single point with electric field gradients (18 atoms, 500 k-points, spin-polarised): 6.3 min on 16 vCPUs (Intel Xeon).", "r²SCAN single point with electric field gradients on a coarser k-mesh as a check (18 atoms, 6×6×6 k-mesh, spin-polarised): 90 s on 16 vCPUs (Intel Xeon).", "r²SCAN single point (18 atoms, 6×6×6 k-mesh, spin-polarised): 4.4 min on 16 vCPUs (Intel Xeon).", "Together these used 3.3 vCPU-hours."]}}